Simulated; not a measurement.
{"formula": "BeH2", "space_group": "Ibam", "property": "the elastic constants, and the bulk, shear and Young's moduli", "method": {"name": "small strains, starting from the crystal as relaxed in vdW-DF2", "program": "VASP 6.6.1", "run_in": "vdW-DF2", "as_run": ["VASP strained the relaxed crystal, in vdW-DF2."], "by_quantity": ["bulk modulus: vdW-DF2, Hill's mean"], "in_general": "The cell is strained slightly along each independent direction, its atoms are relaxed, and the elastic constants are read from the stresses, in the ground state's own method and magnetic order. The moduli are Hill's means for a dense polycrystal at 0 K. They say how a perfect crystal gives at first, and nothing of when it yields or breaks. Our DFT code, VASP or ABINIT gives the forces and stresses, and our own scripts fit the constants to them. Outside our DFT code they also relax the atoms, and they correct VASP's stress for its cutoff."}, "notes": ["VASP strained the relaxed crystal, in vdW-DF2."], "structure": {"cell": {"a": 4.302, "b": 9.325, "c": 7.754}, "sites": [["Be", "4a", 0, 0, 0.25], ["Be", "8j", 0.1357, 0.167, 0], ["H", "8j", 0.1818, 0.7929, 0], ["H", "16k", 0.2064, 0.0854, 0.1496]], "relaxed_in": "vdW-DF2", "starting_structure": "a measured one from the Crystallography Open Database"}, "values": {"bulk_modulus_in_GPa": 24, "shear_modulus_in_GPa": 23, "Young's_modulus_in_GPa": 53}, "notes_on_the_results": {"notes": ["Elastic constants in GPa (atoms relaxed under strains of about 1%, x along a and y in the plane of a and b): C₁₁ = 42.5, C₁₂ = 1.2, C₁₃ = 2.6, C₂₂ = 65.0, C₂₃ = 15.6, C₃₃ = 87.1, C₄₄ = 34.9, C₅₅ = 11.6, C₆₆ = 21.9.", "A polycrystal, by Hill's mean: bulk modulus 24.3 GPa, shear modulus 23.3 GPa, Young's modulus 53.0 GPa, Poisson's ratio 0.14."]}, "run_times": {"this_calculation": ["The learned potential PET-OMat, finite-difference Hessian to precondition DFT's relaxation, 7 runs (18 atoms): 7 to 15 s each on 4 vCPUs, summing to 92 s.", "VASP, vdW-DF2 relaxation in a fixed cell for the elastic constants, 7 runs (18 atoms, 144 k-points): from 41 s (2 steps) to 2.5 min (6 steps) on 32 vCPUs, summing to 13 min.", "Together these used 6.9 vCPU-hours."]}}